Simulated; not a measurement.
{"formula": "BaMnIrO6", "space_group": "P312", "property": "altermagnetism and spin splitting", "method": {"name": "r²SCAN+U (U = 1.7 eV on Mn)", "program": "dft", "known_error": "Its classing of a given order agreed with a second analysis for all 137 antiferromagnets in our tests, so it is as sure as the calculated order and structure."}, "notes": ["The values leave out spin–orbit coupling.", "The remaining notes are on the crystal's structure and ground state.", "The magnetic orders were compared without spin–orbit coupling, which is strong on Ir, and can change which is lowest.", "r²SCAN+U can choose the wrong magnetic order, or give one to a crystal that really has none."], "caution": "The crystal's structure or ground state is in some doubt; see the notes after the results.", "structure": {"cell": {"a": 5.111, "c": 5.752}, "sites": [["Ba", "1a", 0, 0, 0], ["Mn", "1d", "1/3", "2/3", 0.5], ["Ir", "1f", "2/3", "1/3", 0.5], ["O", "6l", 0.0043, 0.384, 0.6838]], "relaxed_in": "r²SCAN+U (U = 1.7 eV on Mn)", "starting_structure": "a calculated one from the Alexandria database"}, "values": {"is_altermagnet": false, "largest_spin_moment_within_a_sphere_μB": 2.59}, "ground_state": {"method": "r²SCAN+U", "program": "dft", "energy_above_hull_meV_per_atom": 0, "magnetic_order": "antiferromagnetic"}, "notes_on_the_results": {"notes": ["In the calculated order, spins are opposed in all of the Ir–Mn pairs at 2.95 Å. The real crystal's pattern can be another.", "It isn't an altermagnet, since a translation takes one spin's atoms to the other's, which makes the two spins' bands the same at every k-point. None of the orders that were searched is one.", "The remaining notes are on the crystal's structure and ground state.", "The crystal has moments on Ir, which has no U, and in our tests on such compounds the gap in r²SCAN+U was typically a third of HSE06's."]}}